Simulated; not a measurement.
{"formula": "LuRhF7", "space_group": "P2_1", "property": "refractive index and optical absorption", "method": {"name": "r²SCAN by independent particles, moved to HSE06's gap, without excitons, local fields, phonons or spin–orbit coupling", "program": "dft", "known_error": "We have no test on magnets, and in our tests on 54 other crystals with direct gaps over 1.2 eV, it missed the refractive index measured below the gap by 3% on average."}, "notes": ["Spin–orbit coupling, which is left out, may change the gap and this spectrum.", "r²SCAN puts lutetium's filled 4f level too high, so it may form the valence top here or mix into it, where a real crystal's doesn't.", "The onsets share the error of HSE06's gap. In our one test on a magnet of a 4d or 5d metal HSE06's gap was about 2 eV wider than the measured one, and in 44 magnetic insulators of 3d metals it missed by 0.7 eV on average.", "Coordinates of k are in the reciprocal axes of the conventional cell.", "The remaining notes are on the crystal's structure and ground state.", "r²SCAN can choose the wrong magnetic order, or give one to a crystal that really has none."], "caution": "Some of these results are doubtful; see the notes after them.", "values": {"refractive_index_at_long_wavelengths": 1.76, "electronic_permittivity": 3.08, "refractive_index_at_589_nm": 2.0, "refractive_index_at_589_nm_by_polarisation": {"along b": 1.89, "at 4° from a": 1.95, "nearly perpendicular to the ab plane": 2.14}, "birefringence_at_long_wavelengths": 0.116, "birefringence_at_589_nm": 0.245, "abbe_number": null, "onset_of_direct_absorption_at_1_per_μm_eV": 2.32, "onset_above_band_gap_eV": 0.05, "onset_of_direct_absorption_at_10_per_μm_eV": 2.34, "direct_absorption_at_589_nm_per_μm": 0, "efficiency_of_an_ideal_solar_cell_0.5_μm_thick_by_direct_absorption_percent": 8.7}, "structure": {"cell": {"a": 5.711, "b": 5.474, "c": 7.99, "beta": 101.89}, "sites": [["Lu", "2a", 0.1565, 0, 0.1885], ["Rh", "2a", 0.3125, 0.9929, 0.7244], ["F", "2a", 0.0295, 0.1817, 0.7084], ["F", "2a", 0.0396, 0.2985, 0.0175], ["F", "2a", 0.1261, 0.6909, 0.7115], ["F", "2a", 0.26, 0.9952, 0.4827], ["F", "2a", 0.3768, 0.9956, 0.9667], ["F", "2a", 0.4092, 0.3031, 0.2715], ["F", "2a", 0.4865, 0.7835, 0.2657]], "relaxed_in": "r²SCAN", "starting_structure": "a guess, made by putting other elements into another crystal's structure, and relaxing or resizing it with learned potentials"}, "ground_state": {"method": "r²SCAN", "program": "dft", "energy_above_hull_meV_per_atom": 0, "magnetic_order": "ferromagnetic", "kind_of_order_is_decided_in_this_method": false}, "notes_on_the_results": {"notes": ["Every transition is moved up by 1.80 eV, which makes the least direct gap 2.32 eV, as in HSE06. The band gap in HSE06 is 2.27 eV, and without phonons nothing is absorbed between the two.", "The transition across r²SCAN's least direct gap, at the zone-boundary point k = (0.5, 0, 0), is weak: its Kane energy 2|p|²/m is 0.02 eV, as a mean over polarisations. No transition at that point up to 3.0 eV higher has a mean Kane energy of 1 eV. But absorption is strong just above that gap, so the transition across the least direct gap doesn't describe the edge.", "Up to 9 eV, the mean ε₂, smoothed by 0.1 eV, has 5 peaks, of which the lowest in energy and the most prominent are 3.3 at 2.4 eV, 0.80 at 4.0 eV, 1.3 at 5.0 eV and 1.4 at 6.3 eV.", "The mean index doesn't rise from 656 nm to 486, where it is 1.89 and 0.67, so it has no Abbe number.", "Sunlight (AM1.5G) offers 9.5 mA/cm² above the band gap of 2.27 eV, of which a film 500 nm thick on a mirror, with no reflection at its front, absorbs 4.8 by direct transitions. With only the radiative loss of a perfect absorber with that gap, a film's efficiency would be 8.7%. That is as uncertain as the absorption near the edge.", "The shift exceeds the gap that it corrects, so the strength of the absorption near the edge is uncertain. Where that absorption is strong, the index is uncertain too, even at long wavelengths. In a magnet one shift for all transitions is crude, and those within an ion's own shell, which colour many such crystals, are missing.", "The remaining notes are on the crystal's structure and ground state.", "The magnetic order is undecided, since the lowest states are too close to rank with confidence.", "The gap depends on the order: in r²SCAN and on the same k-points, another state, with opposed spins and no net moment, has a gap that is 0.09 eV wider.", "Without a U, the gap in r²SCAN of a compound with moments on an open d shell can be several times too narrow.", "The ground state leaves out spin–orbit coupling, which is strong on Rh, and can change or remove the moments, and with them the order and any gap."]}, "run_times": {"this_property": ["HSE06 single point with band energies (18 atoms, 36 k-points, bands at 8 k-points, spin-polarised): 1.8 min on 16 vCPUs (Intel Xeon).", "r²SCAN single point with independent-particle optics (18 atoms, 200 k-points, 100-point k-mesh for the optics, 166 bands, k·p interpolation between the k-points, spin-polarised): 2.2 min on 16 vCPUs (Intel Xeon).", "r²SCAN single point with independent-particle optics (18 atoms, 200 k-points, 1 k-point for the optics, 44 empty bands, spin-polarised): 3.5 min on 16 vCPUs (Intel Xeon).", "Together these used 2.0 vCPU-hours."]}}